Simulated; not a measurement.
{"formula": "Zn2Fe(PO4)2", "space_group": "P-1", "property": "band gap", "method": {"name": "HSE06, without phonons or spin–orbit coupling", "program": "dft", "known_error": "In our tests on 44 magnetic insulators of 3d metals, HSE06 missed the measured gap, mostly an edge of absorption, by 0.7 eV on average, and was usually too wide."}, "notes": ["The least direct gap is taken within one spin.", "Excitations within a partly filled d shell can absorb light far below this gap.", "Coordinates of k are in the reciprocal axes of the conventional cell.", "The remaining notes are on the crystal's structure and ground state.", "The crystal's structure is within 0.1 Å of space group P-3.", "r²SCAN+U can choose the wrong magnetic order, or give one to a crystal that really has none.", "With a U, an order of the d orbitals can distort a crystal far more than it really does."], "caution": "The crystal's structure or ground state is in some doubt; see the notes after the results.", "structure": {"cell": {"a": 5.003, "b": 5.038, "c": 7.174, "alpha": 89.74, "beta": 89.59, "gamma": 60.46}, "sites": [["Zn", "2i", 0.3335, 0.3309, 0.7214], ["Fe", "1a", 0, 0, 0], ["P", "2i", 0.333, 0.3332, 0.2501], ["O", "2i", 0.0462, 0.3256, 0.1752], ["O", "2i", 0.327, 0.6257, 0.1753], ["O", "2i", 0.3335, 0.33, 0.459], ["O", "2i", 0.3732, 0.9501, 0.8259]], "relaxed_in": "r²SCAN+U (U = 2.5 eV on Fe)", "starting_structure": "a calculated one, made by putting other elements into a structure from the Materials Project or the Crystallography Open Database and relaxing it with the learned potential PET-OMat"}, "values": {"band_gap_eV": 3.62, "gap_type": "between opposite spins", "valence_top_at": "zone-boundary point k = (0, 0, 0.5)", "conduction_bottom_at": "Γ", "least_direct_gap_eV": 3.78, "least_direct_gap_at": "Γ", "sizes_of_the_largest_moments_within_atomic_spheres_μB": {"Fe": 3.54}}, "ground_state": {"method": "r²SCAN+U", "program": "dft", "energy_above_hull_meV_per_atom": 5, "band_gap_eV": 2.92, "magnetic_order": "ferromagnetic", "kind_of_order_is_decided_in_this_method": false}, "notes_on_the_results": {"notes": ["The valence top is in the minority spin, and the conduction bottom in the other.", "The remaining notes are on the crystal's structure and ground state.", "The crystal's relaxation began in space group P-3 with 13 atoms in the primitive cell, and didn't keep that symmetry.", "The magnetic order is undecided, since the lowest states are too close to rank with confidence.", "The gap depends on the order: in r²SCAN+U and on the same k-points, another state, with opposed spins and no net moment, has a gap that is 0.10 eV wider."]}, "run_times": {"this_property": ["HSE06 single point with band energies (13 atoms, 48 k-points, bands at 4 k-points, spin-polarised): 52 s on 16 vCPUs (AMD EPYC)."]}}